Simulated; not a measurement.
{"step": "Hf(HI)N* → HfN* + HI*", "face": "HfN(100)", "about": "Part of a network of reactions for the thermal atomic layer deposition of HfN on itself. The slab was cut from the crystal at rev-vdW-DF2's lattice (a = 4.529 Å), and is 6.9 Å thick, with its lowest 50% of atoms held and Hf and N outermost. In rev-vdW-DF2 it had the lowest surface energy of 6 endings with the film's own formula, of 6 low-index faces that aren't polar, each in its smallest cell. In rev-vdW-DF2's tests of this slab with Cl, CO and an adatom, a finer k-mesh than the energies' moved an energy of adsorption by up to 0.02 eV (1.1%), a wider cell (where the site was the same) by 0.01 eV (0.6%), and more held layers by 0.07 eV (3.0%), where the percentages are of those energies' mean size. Its low work function can bring the program's warning of density in the vacuum, but 7.5 Å more vacuum moved the energies of NH₃, NH₂ and Br by at most 0.001 eV (0.1% of their binding). Vibrations are taken on a rigid slab, so by the reduced mass the stretch of a bond to one of its N, other than H's, can be a quarter or more too low.", "method": "Plane-wave PAW DFT in our DFT code. rev-vdW-DF2 made the structures and vibrations, from starts that learned potentials proposed, and r²SCAN+rVV10, optB88-vdW and RPBE are single points on those structures. optB88-vdW is close kin to rev-vdW-DF2, so their agreement shows little, and RPBE has no dispersion, so it binds large fragments too weakly. A star marks what is adsorbed. Each fragment is alone in its cell on a clean face, where a film that grows is crowded and rough. Energies are electronic, with no zero-point energy unless they say so. The slab is Hf40N40, with its lowest 40 atoms held, in a cell of 1.03 nm² by 27.5 Å, with a dipole correction. Its k-mesh is 2×2 shifted for structures and 3×3 for energies, which are extrapolated from a Gaussian smearing of 0.2 eV. Each energy had a search for lower electronic states. rev-vdW-DF2's also tested for a magnet, and the other methods have spin only where it found one. Wavenumbers are with the slab held still, so by the reduced mass the stretch of a bond to one of its atoms is too low, by up to about half where that atom is much the lighter. Reactants and products are each at their lowest found, and apart, from runs that aren't among those timed here. Atoms count as bonded within 1.22 times the sum of their covalent radii plus 0.1 Å, and hollows of different stacking aren't told apart.", "search": "The learned potential PET-MAD began 18 scans and 40 guesses with the bonds half made, and refined the lowest, which it also tried at 24 other places. Another learned potential climbed from 32 copies of the lowest tops. DFT tried 3 of the lowest paths, and a lower one may exist. Moves between sites and conformers are taken to be faster than the step. One calculator jumped between all these structures, which is the likely cause of any warning on its trajectory's energy.", "known_errors": ["Against 15 barriers of small molecules on Ru, Rh, Ir and NiAl, derived from measurements (three are those of functionals that match molecular beams, one of them RPBE), the mean absolute error was 0.41 eV (46% of the mean size) in rev-vdW-DF2, 0.50 (55%) in r²SCAN+rVV10, 0.35 (39%) in optB88-vdW and 0.16 (18%) in RPBE. On average rev-vdW-DF2 put the 7 from the gas 0.56 eV (77%) too low, the 5 splittings on the surface 0.29 eV (31%) too low and the 3 recombinations 0.28 eV (22%) too high. In rev-vdW-DF2, 29 differences between them of over 0.2 eV (0.87 on average) were 58% off, and 86% had the right sign. So rev-vdW-DF2 missed our pass mark (0.2 eV and 25%, with differences under 50% off and 85% right in sign). RPBE met it. Trends between faces are barely tested. No measured case had a halogen, a precursor or a large ligand, or was on Mo or a silicide.", "In all 26 whole reactions that were checked against tabulated enthalpies (of metal halides, carbonyls and RuO₄), all four methods put the way from the gaseous precursor to the film too far uphill, by a mean 1.6 to 1.9 eV a molecule (47% to 57% of the mean size). Their spread doesn't show this error, and how it's shared among the steps is unknown.", "A random 162 steps were searched again on PET-MAD alone, about three times as hard and from another seed. In rev-vdW-DF2 its top was over 0.1 eV lower (about 14% of a typical barrier) in 24, and that much higher in 11. Only 10 of the lower ones were converged saddles that lead to the products, and those were at most 0.5 eV lower.", "As a test of the program alone, VASP made r²SCAN+rVV10 single points on the same structures for 1099 steps of smaller fragments without spin. Its barriers differed from our DFT code's by a mean 0.004 eV (0.6% of their mean size), and by at most 0.03."], "outcome": "The top is a saddle that was converged on DFT's forces, with a negative curvature along its mode. DFT relaxations from its two sides gave the structures before and after it. Those could stop at 0.05 eV/Å, so either may be a shelf and no true minimum. The saddle's mode hardly changes the reacting Hf–I distance, so it's mainly another motion, such as a turn, a slide or an approach to the slab.", "top_above_the_reactants_eV": {"r²SCAN+rVV10": 0.33, "optB88-vdW": 0.25, "RPBE": 0.22}, "rates": {"about": "By transition-state theory, at kT/h over the highest in free energy of the top and the two sides, with no tunnelling, diffusion or count of equivalent paths. Where two fragments meet, a constant is per site, and is to be multiplied by both coverages. The adsorbate's atoms vibrate harmonically on a rigid slab, with imaginary modes and those under 50 cm⁻¹ raised to that, which understates the entropy of what is loosely bound.", "°C": [200, 300, 400], "forward": {"rev-vdW-DF2_zero_point_change_to_the_top_eV": 0.04, "rev-vdW-DF2_prefactor_over_the_top_at_300_°C_per_s": "2.0e+12", "log10_rate_constant_per_s": {"rev-vdW-DF2": [9.3, 9.9, 10.2], "r²SCAN+rVV10": [8.4, 9.0, 9.5], "optB88-vdW": [9.2, 9.7, 10.1], "RPBE": [9.5, 10.0, 10.3], "range": [1.1, 1.0, 0.8], "range_without_RPBE": [0.9, 0.9, 0.7]}}}, "in_rev-vdW-DF2": {"apart": {"Hf(HI)N*": "Hf to 4 Hf and 1 N; N to 1 Hf", "HfN*": "Hf to 4 Hf and 1 N; N to 1 Hf"}, "along_the_path": {"before": {"eV_against_the_top_on_the_structures_mesh": -0.09, "parting_Hf1–I2_Å": 3.02, "bonded": "Hf to 4 Hf and 1 N; N to 1 Hf"}, "top": {"eV_against_the_top_on_the_structures_mesh": 0.0, "parting_Hf1–I2_Å": 3.29, "bonded": "Hf to 4 Hf and 1 N; N to 1 Hf"}, "after": {"eV_against_the_top_on_the_structures_mesh": -0.29, "parting_Hf1–I2_Å": 4.37, "bonded": "Hf to 4 Hf and 1 N; I to 1 Hf; N to 1 Hf"}}, "at_the_top": {"bonds_to_the_slab_Å": {"Hf1–N(s)": [2.12], "Hf1–Hf(s)": [2.99, 3.15, 3.21, 3.27], "N4–Hf(s)": [2.01]}, "own_bonds_Å": {"Hf1–I2": 3.29, "I2–H3": 1.68, "Hf1–N4": 1.88}, "bader_charge_e": -0.47, "bader_charges_e": {"Hf1": 1.02, "I2": 0.04, "H3": -0.12, "N4": -1.41}, "work_function_eV": {"clean": 2.87, "with_it": 3.4}, "d_band_centre_of_the_bonded_atoms_when_clean_eV": 1.45, "largest_move_of_a_slab_atom_Å": 0.3, "wavenumbers_cm-1": "20i 19 47 54 101 154 204 338 400 586 735 1933", "structure_Å": "Hf1 0.00 0.00 2.11; I2 1.12 -2.40 4.06; H3 2.32 -2.59 5.21; N4 -0.87 -1.67 2.13; Hf(s) 1.04 2.18 -0.10; Hf(s) 2.09 -0.93 -0.06; Hf(s) -2.08 1.16 -0.05; Hf(s) -1.05 -2.00 0.15; N(s) -0.01 0.09 -0.01"}}, "notes": ["HI* has no energy, as it relaxed to H* + I*."], "doubts": ["Some of these results are doubtful; see the notes after them."], "notes_on_the_results": {"doubts": ["No minimum was found for HI on this face, so the barrier leaves out the products. With HI as a gas they lie 0.66 eV above the reactants in rev-vdW-DF2, and 0.43 eV above this top, so freeing it takes at least that much more."]}, "run_times": ["a search for a fragment's poses with the learned potential PET-MAD (84 atoms): 412 s on 16 vCPUs (AMD EPYC).", "a search for a step's saddles with the learned potential PET-MAD (84 atoms): 1,348 s on 16 vCPUs (AMD EPYC).", "rev-vdW-DF2 search for a saddle and its ends in our DFT code, with the learned potential PET-MAD choosing the steps, 2 runs (84 atoms): 899 to 1,803 s each on 16 vCPUs (AMD EPYC).", "rev-vdW-DF2 relaxation of a slab in our DFT code (80 atoms): 41 s on 16 vCPUs (AMD EPYC).", "rev-vdW-DF2 single point on a slab in our DFT code, with a search for lower electronic states, 3 runs (80 to 84 atoms): 36 to 1,443 s each on 16 vCPUs (AMD EPYC, Intel Xeon).", "r²SCAN+rVV10 single point on a slab in our DFT code, with a search for lower electronic states, 2 runs (80 to 84 atoms): 286 to 328 s each on 16 vCPUs (AMD EPYC, Intel Xeon).", "optB88-vdW single point on a slab in our DFT code, with a search for lower electronic states, 2 runs (80 to 84 atoms): 99 to 134 s each on 16 vCPUs (Intel Xeon).", "RPBE single point on a slab in our DFT code, with a search for lower electronic states, 2 runs (80 to 84 atoms): 53 to 116 s each on 16 vCPUs (AMD EPYC, Intel Xeon).", "searches for saddles and their ends with a learned potential, and not DFT (84 atoms): 28 s on one shared H100.", "rev-vdW-DF2 force constants of an adsorbate by finite differences in our DFT code (84 atoms): 461 s on 16 vCPUs (AMD EPYC)."]}